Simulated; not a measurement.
{"formula": "Hf2Zr3In3", "space_group": "Immm", "property": "optical response and colour of a metal", "method": {"name": "r²SCAN", "program": "dft", "known_error": "In our tests on 21 metals, its reflectance near 633 nm missed the measured one by 4 percentage points in the median, but by 19 to 28 in copper, TiN and AuAl₂, and in an earlier test by 38 in VN."}, "notes": ["The spectrum is that of independent particles, without local fields or spin–orbit coupling. The free electrons' damping isn't calculated, but taken as 0.1 eV. The transitions between bands are smeared by 0.1 eV, and their lifetimes, which would smooth peaks and dips, are left out.", "A reflectance is a flat surface's at normal incidence, and the colour is that of its mirror reflection in daylight. They and ε are means over polarisations. The film is free-standing and has that mean ε, and the sunlight is AM1.5G. The sphere is far smaller than the wavelength, and a value for a range is a mean over photon energy.", "The lowest plasmon is taken as the first energy at which ε₁ rises through zero with an ε₂ under 2, or under 5 if that zero is sharp. The strongest peak of energy loss can lie far higher. Over 8 eV ε₁ often grazes zero, so the plasmon can be many eV wide, and another zero could have counted. Its energy hasn't been tested against measurement."], "values": {"unscreened_plasma_energy_of_free_electrons_eV": 2.68, "least_unscreened_plasma_energy_over_polarisations_eV": 2.42, "polarisation_of_plasmon_and_onset": "along b", "lowest_plasmon_eV": 14.48, "interband_onset_eV": null, "reflectance_percent": {"450 nm": 49, "550 nm": 52, "633 nm": 55, "650 nm": 55}, "permittivity_at_633_nm": {"ε1": -0.04, "ε2": 21}, "interband_ε2": {"0.5 eV": 63, "0.75 eV": 43, "1 eV": 37, "1.25 eV": 29, "1.5 eV": 27, "2 eV": 21, "3 eV": 13, "5 eV": 8.7}, "plasmonic_quality_−ε1/ε2_at_633_nm": 0.0, "colour_CIELAB": {"L*": 78, "a*": 1, "b*": 4, "C*": 4}, "sunlight_absorbed_by_an_opaque_piece_percent": 44, "daylight_through_a_10_nm_film_percent": 24, "width_of_hyperbolic_range_eV": 0.0, "absorption_of_a_small_sphere_in_water_um2_per_um3": {"400 to 700 nm": 15, "700 to 1350 nm": 4.8}, "mean_interband_ε2_from_800_to_2500_nm": 38}, "structure": {"cell": {"a": 4.269, "b": 4.41, "c": 18.752}, "sites": [["Hf", "4i", 0, 0, 0.2481], ["Zr", "2a", 0, 0, 0], ["Zr", "4j", 0.5, 0, 0.3761], ["In", "2c", 0.5, 0.5, 0], ["In", "4j", 0.5, 0, 0.1282]], "relaxed_in": "r²SCAN", "starting_structure": "a calculated one from the Alexandria database"}, "ground_state": {"method": "r²SCAN", "program": "dft", "energy_above_hull_meV_per_atom": 5, "magnetic_order": "none"}, "notes_on_the_results": {"notes": ["The free electrons' plasma energy is 2.68 eV (2.4 along a, 3.1 along b and 2.5 along c). The plasmon is given for light polarised along b, where the crystal conducts best. That polarisation's ε₁ first rises through zero at 0.85 eV, but with an ε₂ of 35 that is too damped to count as a plasmon. The lowest zero that is sharp, or has little loss, is the plasmon at 14.48 eV.", "For light polarised along b, the ε₂ of the transitions between bands is already over 1 at 0.3 eV, the lowest energy that is looked at, so no onset is given. A clear window, in which it stays under 1 just above the plasmon, is looked for only where the plasmon lies under 5 eV.", "At 633 nm, by axis, ε is 1.6 + 22i along a, −1.0 + 21i along b and −0.68 + 21i along c.", "The absorption of a small sphere of it in water has no strong, clear peak between 0.5 and 5 eV, but rises to 60 μm² per μm³ by 5 eV. The sphere's plasmon needs ε₁ near −3.5 and a small ε₂.", "From 1.65 eV to 3.28 eV, ε₁ is negative for one polarisation and positive for another, and that is the widest of several such stretches. But to count as hyperbolic it has to be larger in size than ε₂ in both, and no such range is 0.05 eV wide. Within that stretch it comes nearest at 2.64 eV, where ε is −2.1 + 15i along a, 1.9 + 15i along b and −0.31 + 16i along c."]}, "run_times": {"this_property": ["r²SCAN single point with independent-particle optics (8 atoms, 392 k-points, 196-point k-mesh for the optics, 141 bands, k·p interpolation between the k-points): 1.7 min on 4 vCPUs (AMD EPYC)."]}}